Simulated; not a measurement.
{"formula": "Ti2WC3", "space_group": "C2/m", "property": "electric field gradients and quadrupole couplings", "method": {"name": "r²SCAN", "program": "dft", "known_error": "In our tests on 74 crystals, 83 quadrupole couplings of various elements lay typically 10% from the measured ones, and within 25% four times in five, though small ones can be far off."}, "notes": ["The gradients are for atoms at rest. Vzz is the tensor's principal value of largest size. A coupling is the size of eQVzz/h, for the isotope's tabulated quadrupole moment Q (Stone, IAEA, INDC(NDS)-0833, 2021). A site's number counts its element's sites in the structure's order.", "Spin–orbit coupling is left out, which can move the gradients at and beside W. In our tests it moved some heavy elements' by next to nothing, and Bi's in Bi₂Se₃ by over half.", "We haven't compared a gradient at W with measurement, so the known error doesn't cover it."], "caution": "Some of these results are doubtful; see the notes after them.", "structure": {"cell": {"a": 5.295, "b": 9.168, "c": 5.313, "beta": 109.39}, "sites": [["Ti", "2a", 0, 0, 0], ["Ti", "2d", 0, 0.5, 0.5], ["Ti", "4g", 0, 0.3354, 0], ["W", "4h", 0, 0.1665, 0.5], ["C", "4i", 0.2506, 0, 0.7474], ["C", "8j", 0.2492, 0.3339, 0.7501]], "relaxed_in": "r²SCAN", "starting_structure": "a calculated one, made by putting other elements into a structure from the Materials Project or the Crystallography Open Database and relaxing it with the learned potential PET-OMat"}, "values": {"sites": {"Ti1": {"Vzz_1e21_V_per_m2": -1.39, "asymmetry": 0.93, "Vzz_axis": "at 56° to its shortest bond (to C)", "isotope": "49Ti", "quadrupole_coupling_size_MHz": 8.28, "highest_NQR_line_MHz": 1.61}, "Ti2": {"Vzz_1e21_V_per_m2": -2.0, "asymmetry": 0.09, "Vzz_axis": "at 51° to its shortest bond (to C)", "isotope": "49Ti", "quadrupole_coupling_size_MHz": 11.9, "highest_NQR_line_MHz": 2.56}, "Ti3": {"Vzz_1e21_V_per_m2": 1.22, "asymmetry": 0.36, "Vzz_axis": "at 47° to its shortest bond (to C)", "isotope": "49Ti", "quadrupole_coupling_size_MHz": 7.27, "highest_NQR_line_MHz": 1.54}, "W": {"Vzz_1e21_V_per_m2": -5.48, "asymmetry": 0.03}, "C1": {"Vzz_1e21_V_per_m2": -0.12, "asymmetry": 0.61}, "C2": {"Vzz_1e21_V_per_m2": -0.15, "asymmetry": 0.24}}}, "ground_state": {"method": "r²SCAN", "program": "dft", "energy_above_hull_meV_per_atom": 41, "magnetic_order": "none"}, "notes_on_the_results": {"notes": ["At W, C1 and C2, a coarser mesh of k-points may change the gradient by up to a quarter, or by 0.04 × 10²¹ V/m² where it is small.", "Where the asymmetry is near 1, Vzz's sign and axis say little.", "The remaining notes are on the crystal's structure and ground state.", "The crystal lies 41 meV per atom above another structure of this formula, one from our own calculations in space group P6_3/mmc."]}, "run_times": {"this_property": ["r²SCAN single point with electric field gradients, 2 runs (12 atoms): 10 s (768 k-points) and 19 s (12×12×12 k-mesh) on 16 vCPUs (AMD EPYC)."]}}